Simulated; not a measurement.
{"material": "amorphous La₀.₇Sc₀.₃O₁.₅ on InGaAs₂", "family": "amorphous insulators on silicon, germanium and other cubic channels", "design": {"channel": "InGaAs2", "host": "La", "guest": "Sc", "share": 0.3, "nitrogen": 0}, "what": "one periodic stack of amorphous La₀.₇Sc₀.₃O₁.₅ and InGaAs₂(001), with two interfaces", "formula": "Ga24In24La35Sc15As40O87", "method": "A stack is periodic, with two abrupt interfaces on InGaAs₂(001), and has no native oxide, interlayer, hydrogen or fixed charge. Both of the channel's faces end in Ga and In. The insulator has just enough extra anions to take the electrons of the faces' cut bonds. The channel is an unstrained, ordered cell of eight atoms, and not a random alloy. The insulator was melted and quenched between the faces by the learned potential PET-MAD, with every mass set to 25 u, under restraints that keep the channel whole, its back bonds free of anions, the anions apart and the film unpolarised. Then r²SCAN relaxed it for up to about eight steps at one k-point, with the channel's inner planes held, and lined up the two sides by the potentials at their atoms. The insulator's edges are medians over 6 cells of the glass alone, which PET-MAD quenched and r²SCAN relaxed. They are from PBE0 with 1/ε∞ of exact exchange, in one snapshot of PET-MAD's zero-point and 300 K vibrations. The channel's edges are HSE06's at r²SCAN's lattice, with the valence edge raised as spin–orbit coupling raises r²SCAN's. The code is our DFT code, but for the channel's lattice and spin–orbit shift and the glass's ε∞, which are VASP's.", "check_against_measurements": {"summary": "This method failed its check, against internal photoemission from one group on 12 channels and photoemission from seven groups on silicon. Between channels, a change in the insulator's conduction edge over the channel's valence edge was 0.68 eV off (root mean square), where 0.5 was allowed and predicting no change gives 0.70. A change of insulator was 0.69 eV off for electrons, against 0.64, and 0.87 for holes, against 0.92. Without silica, both were about twice as far off as predicting no change. Against internal photoemission, the conduction edges of insulators other than silica lay 0.5 eV too low on silicon, on average, and 0.5 eV too high on germanium. Barriers for holes were 0.7 eV too high on average, and Al₂O₃'s and HfO₂'s on silicon 0.9 to 2.3 eV too high. Nine of the alloy channels weren't compared, SiGe among them. The channel's gap, which the barrier for electrons subtracts, is unchecked, as are the density, the permittivity and the bonds.", "properties": {}}, "caveats": ["The potential feels no long-range field, and it sets where the ions near the interface end up, and so the interface's dipole. Melting eight pairs again in r²SCAN moved their mean barriers by up to 0.7 eV, and the standard errors leave that out.", "A stack has a gap if r²SCAN gives it over 0.3 eV at its one k-point. The others are averaged in, and the mean is unsound if they are the majority.", "By our own rule, a cell is partly crystallised if its cations' strongest Bragg peak is over half a perfect crystal's. Glassy ones have 0.15 to 0.4 of it, and some lie between.", "The hybrid's gaps of these glasses can miss those of real films by about 2 eV either way. Silica's is 9.9 eV against a measured 8.9 (Afanas'ev and Stesmans, 2000)."], "this_stack": {"electron_barrier_ev": 2.626, "hole_barrier_ev": 2.026, "r2scan_gap_at_one_k_point_ev": 1.585}, "mean_of_all_stacks": {"electron_barrier_ev": 2.641, "hole_barrier_ev": 2.011, "percent_with_a_gap": 100.0}, "partly_crystallised": false, "strongest_bragg_peak_of_the_cations": 0.272, "mean_atom_of_the_channel_faces": {"bonds_to_insulator_anions": 2.0, "bonds_to_insulator_cations": 0.188, "bonds_along_the_face": 0.0, "share_with_under_four_bonds": 0.062}, "largest_force_left_ev_angstrom": 0.743, "quench_ps": 13.8, "structure_from_learned_potential": {"lattice_angstrom": [[11.782, 0.0, 0.0], [0.0, 11.782, 0.0], [0.0, 0.0, 33.046]], "sites_fractional": [["Ga", 0.0232, 0.0127, 0.4424], ["In", 0.2461, 0.2154, 0.4495], ["Ga", 0.0082, 0.4765, 0.4349], ["In", 0.2644, 0.7781, 0.4386], ["Ga", 0.4918, 0.9668, 0.4563], ["In", 0.7645, 0.2883, 0.4346], ["Ga", 0.5116, 0.5348, 0.4491], ["In", 0.7377, 0.7254, 0.4453], ["As", 0.1332, 0.3544, 0.3984], ["As", 0.4021, 0.1166, 0.4068], ["As", 0.1151, 0.881, 0.3964], ["As", 0.3879, 0.632, 0.4005], ["As", 0.6018, 0.3912, 0.4005], ["As", 0.8857, 0.1274, 0.4012], ["As", 0.6151, 0.8687, 0.4041], ["As", 0.8986, 0.6305, 0.4014], ["Ga", 0.0019, 0.2487, 0.3547], ["In", 0.2607, 0.01, 0.3568], ["Ga", 0.0014, 0.753, 0.3543], ["In", 0.2534, 0.5004, 0.3564], ["Ga", 0.4988, 0.2493, 0.3576], ["In", 0.748, 0.9979, 0.3575], ["Ga", 0.5036, 0.7522, 0.3554], ["In", 0.7532, 0.5053, 0.3568], ["As", 0.1151, 0.125, 0.312], ["As", 0.385, 0.375, 0.312], ["As", 0.1151, 0.625, 0.312], ["As", 0.385, 0.875, 0.312], ["As", 0.6151, 0.125, 0.312], ["As", 0.885, 0.375, 0.312], ["As", 0.6151, 0.625, 0.312], ["As", 0.885, 0.875, 0.312], ["Ga", 0.0, 0.0, 0.2674], ["In", 0.25, 0.25, 0.2674], ["Ga", 0.0, 0.5, 0.2674], ["In", 0.25, 0.75, 0.2674], ["Ga", 0.5, 0.0, 0.2674], ["In", 0.75, 0.25, 0.2674], ["Ga", 0.5, 0.5, 0.2674], ["In", 0.75, 0.75, 0.2674], ["As", 0.1151, 0.375, 0.2228], ["As", 0.385, 0.125, 0.2228], ["As", 0.1151, 0.875, 0.2228], ["As", 0.385, 0.625, 0.2228], ["As", 0.6151, 0.375, 0.2228], ["As", 0.885, 0.125, 0.2228], ["As", 0.6151, 0.875, 0.2228], ["As", 0.885, 0.625, 0.2228], ["Ga", 0.0, 0.25, 0.1783], ["In", 0.25, 0.0, 0.1783], ["Ga", 0.0, 0.75, 0.1783], ["In", 0.25, 0.5, 0.1783], ["Ga", 0.5, 0.25, 0.1783], ["In", 0.75, 0.0, 0.1783], ["Ga", 0.5, 0.75, 0.1783], ["In", 0.75, 0.5, 0.1783], ["As", 0.1151, 0.125, 0.1337], ["As", 0.385, 0.375, 0.1337], ["As", 0.1151, 0.625, 0.1337], ["As", 0.385, 0.875, 0.1337], ["As", 0.6151, 0.125, 0.1337], ["As", 0.885, 0.375, 0.1337], ["As", 0.6151, 0.625, 0.1337], ["As", 0.885, 0.875, 0.1337], ["Ga", 0.9956, 0.0031, 0.0916], ["In", 0.258, 0.2479, 0.0852], ["Ga", 0.0039, 0.4986, 0.0909], ["In", 0.2461, 0.7589, 0.0888], ["Ga", 0.4891, 0.0052, 0.0883], ["In", 0.7446, 0.2545, 0.0879], ["Ga", 0.5074, 0.4922, 0.089], ["In", 0.7509, 0.7499, 0.0898], ["As", 0.1278, 0.3927, 0.0434], ["As", 0.375, 0.113, 0.0331], ["As", 0.1042, 0.8863, 0.0451], ["As", 0.392, 0.6292, 0.0478], ["As", 0.6082, 0.3684, 0.0382], ["As", 0.8893, 0.1283, 0.0463], ["As", 0.6195, 0.8888, 0.0474], ["As", 0.8868, 0.618, 0.046], ["Ga", 0.0057, 0.2605, 0.0057], ["In", 0.1796, 0.0333, 0.991], ["Ga", 0.0126, 0.735, 0.005], ["In", 0.2394, 0.55, 0.9995], ["Ga", 0.5121, 0.2117, 0.9861], ["In", 0.743, 0.0226, 0.0015], ["Ga", 0.5293, 0.7397, 0.0105], ["In", 0.7856, 0.4638, 0.0028], ["Sc", 0.3058, 0.9865, 0.6112], ["O", 0.6439, 0.1424, 0.9687], ["O", 0.1952, 0.3858, 0.6857], ["Sc", 0.1468, 0.7669, 0.8369], ["O", 0.4958, 0.7908, 0.5371], ["O", 0.6738, 0.8024, 0.586], ["O", 0.1151, 0.6311, 0.8848], ["La", 0.6285, 0.4068, 0.5308], ["O", 0.6805, 0.3961, 0.7605], ["Sc", 0.0375, 0.333, 0.6915], ["O", 0.1316, 0.0947, 0.4699], ["La", 0.0012, 0.0336, 0.8766], ["La", 0.6134, 0.6645, 0.6342], ["O", 0.2513, 0.0946, 0.6525], ["O", 0.4136, 0.4235, 0.7431], ["O", 0.2848, 0.2889, 0.5037], ["La", 0.0736, 0.9975, 0.671], ["O", 0.7517, 0.028, 0.5687], ["O", 0.7419, 0.5103, 0.9441], ["La", 0.7762, 0.5247, 0.7222], ["O", 0.7399, 0.2593, 0.4961], ["La", 0.2593, 0.4991, 0.5157], ["La", 0.8969, 0.5224, 0.6165], ["O", 0.3023, 0.1523, 0.7755], ["O", 0.2751, 0.429, 0.8639], ["O", 0.4451, 0.9107, 0.6301], ["La", 0.8348, 0.7878, 0.8198], ["O", 0.2714, 0.654, 0.5709], ["La", 0.2949, 0.2123, 0.7044], ["Sc", 0.5402, 0.3027, 0.7559], ["O", 0.8157, 0.712, 0.6525], ["O", 0.0837, 0.1772, 0.7113], ["O", 0.9731, 0.342, 0.6366], ["O", 0.0829, 0.616, 0.6265], ["O", 0.0301, 0.1639, 0.821], ["O", 0.7729, 0.7073, 0.7495], ["La", 0.9998, 0.5108, 0.8453], ["Sc", 0.2863, 0.6037, 0.8895], ["La", 0.2068, 0.3313, 0.9235], ["Sc", 0.1503, 0.7548, 0.598], ["La", 0.7686, 0.7198, 0.9317], ["O", 0.8572, 0.9634, 0.6615], ["O", 0.0344, 0.6839, 0.8005], ["O", 0.2132, 0.7049, 0.4929], ["O", 0.265, 0.1856, 0.878], ["La", 0.9341, 0.3625, 0.5213], ["O", 0.5122, 0.3101, 0.5722], ["La", 0.1873, 0.2682, 0.8181], ["La", 0.9858, 0.6943, 0.5075], ["O", 0.6801, 0.8138, 0.8795], ["La", 0.7853, 0.0644, 0.5023], ["O", 0.8961, 0.3401, 0.9785], ["O", 0.7996, 0.3632, 0.5731], ["O", 0.8549, 0.1204, 0.7473], ["O", 0.5015, 0.2501, 0.6958], ["O", 0.7586, 0.9116, 0.9545], ["La", 0.7081, 0.0839, 0.7028], ["Sc", 0.6418, 0.7055, 0.5342], ["La", 0.5319, 0.4902, 0.9381], ["O", 0.2226, 0.9522, 0.7288], ["O", 0.9798, 0.8685, 0.7249], ["O", 0.9555, 0.9466, 0.4873], ["O", 0.2733, 0.7821, 0.896], ["Sc", 0.4254, 0.5552, 0.7061], ["O", 0.587, 0.0122, 0.4969], ["La", 0.6688, 0.4785, 0.8315], ["O", 0.4739, 0.0529, 0.9105], ["La", 0.5542, 0.9669, 0.569], ["O", 0.4219, 0.9577, 0.83], ["O", 0.4467, 0.4792, 0.4949], ["O", 0.8802, 0.4075, 0.4555], ["La", 0.7966, 0.1777, 0.8106], ["O", 0.8208, 0.6118, 0.8531], ["La", 0.022, 0.0238, 0.767], ["O", 0.0169, 0.8358, 0.8741], ["O", 0.5027, 0.3476, 0.8156], ["Sc", 0.6044, 0.7777, 0.75], ["La", 0.3087, 0.983, 0.8897], ["La", 0.4835, 0.2339, 0.8752], ["O", 0.4488, 0.5111, 0.6495], ["O", 0.7075, 0.4937, 0.6583], ["O", 0.9435, 0.167, 0.5353], ["O", 0.3669, 0.8857, 0.4738], ["O", 0.2922, 0.6744, 0.8252], ["O", 0.1771, 0.9363, 0.8199], ["La", 0.0845, 0.0157, 0.5378], ["La", 0.8696, 0.1859, 0.6049], ["O", 0.5287, 0.6908, 0.7019], ["Sc", 0.8325, 0.8222, 0.7009], ["O", 0.0347, 0.3634, 0.8925], ["O", 0.3765, 0.0922, 0.5701], ["O", 0.6799, 0.8905, 0.7121], ["O", 0.8313, 0.3681, 0.8375], ["La", 0.6666, 0.0113, 0.9042], ["O", 0.6275, 0.3698, 0.8899], ["O", 0.2395, 0.8926, 0.5624], ["O", 0.2829, 0.6429, 0.7072], ["O", 0.9515, 0.7629, 0.9551], ["O", 0.3056, 0.5116, 0.9429], ["O", 0.9347, 0.5548, 0.55], ["O", 0.7886, 0.7586, 0.505], ["O", 0.8897, 0.9786, 0.8205], ["O", 0.5793, 0.6833, 0.9642], ["O", 0.1084, 0.1884, 0.9713], ["La", 0.5827, 0.3405, 0.6407], ["O", 0.2619, 0.3872, 0.5767], ["O", 0.6314, 0.607, 0.4753], ["O", 0.4456, 0.299, 0.9461], ["O", 0.8352, 0.1356, 0.889], ["O", 0.6383, 0.5713, 0.5703], ["O", 0.7163, 0.2018, 0.6467], ["O", 0.4536, 0.9058, 0.752], ["O", 0.147, 0.687, 0.98], ["La", 0.5025, 0.763, 0.8463], ["Sc", 0.1033, 0.7773, 0.9244], ["La", 0.3554, 0.8387, 0.6936], ["La", 0.3725, 0.5038, 0.8066], ["La", 0.8316, 0.3255, 0.9101], ["Sc", 0.3576, 0.2551, 0.5571], ["O", 0.6229, 0.1093, 0.8426], ["O", 0.0145, 0.0325, 0.6029], ["La", 0.8536, 0.8711, 0.6008], ["Sc", 0.3058, 0.9798, 0.7809], ["O", 0.5459, 0.6413, 0.7942], ["O", 0.6443, 0.8666, 0.8011], ["Sc", 0.5578, 0.0093, 0.7965], ["O", 0.0745, 0.5048, 0.4847], ["O", 0.1995, 0.8586, 0.643], ["O", 0.1461, 0.956, 0.9351], ["O", 0.4703, 0.5833, 0.8786], ["O", 0.6126, 0.1433, 0.7631], ["La", 0.246, 0.5047, 0.63], ["O", 0.9643, 0.4768, 0.7161], ["La", 0.1109, 0.5923, 0.7426], ["O", 0.0179, 0.8072, 0.563], ["O", 0.1475, 0.4554, 0.7882], ["Sc", 0.3294, 0.7857, 0.5299]]}, "structure_after_r2scan": {"lattice_angstrom": [[11.782, 0.0, 0.0], [0.0, 11.782, 0.0], [0.0, 0.0, 33.046]], "sites_fractional": [["Ga", 0.0168, 0.011, 0.4437], ["In", 0.2412, 0.2091, 0.4494], ["Ga", 0.0029, 0.4723, 0.436], ["In", 0.2583, 0.7746, 0.4391], ["Ga", 0.4841, 0.9603, 0.4572], ["In", 0.7578, 0.2844, 0.4352], ["Ga", 0.5062, 0.5316, 0.449], ["In", 0.7336, 0.7206, 0.4463], ["As", 0.1299, 0.3523, 0.3989], ["As", 0.3999, 0.114, 0.4065], ["As", 0.1104, 0.8802, 0.3969], ["As", 0.3848, 0.6319, 0.4003], ["As", 0.5978, 0.389, 0.4], ["As", 0.8827, 0.1269, 0.4013], ["As", 0.6116, 0.8649, 0.4048], ["As", 0.8963, 0.6287, 0.4018], ["Ga", 0.9996, 0.2471, 0.355], ["In", 0.2579, 0.007, 0.3575], ["Ga", 0.9997, 0.7515, 0.3546], ["In", 0.2512, 0.4982, 0.357], ["Ga", 0.4966, 0.2474, 0.3576], ["In", 0.7456, 0.9953, 0.3584], ["Ga", 0.5019, 0.7506, 0.3555], ["In", 0.7514, 0.5033, 0.3574], ["As", 0.1151, 0.125, 0.312], ["As", 0.385, 0.375, 0.312], ["As", 0.1151, 0.625, 0.312], ["As", 0.385, 0.875, 0.312], ["As", 0.6151, 0.125, 0.312], ["As", 0.885, 0.375, 0.312], ["As", 0.6151, 0.625, 0.312], ["As", 0.885, 0.875, 0.312], ["Ga", 0.0, 0.0, 0.2674], ["In", 0.25, 0.25, 0.2674], ["Ga", 0.0, 0.5, 0.2674], ["In", 0.25, 0.75, 0.2674], ["Ga", 0.5, 0.0, 0.2674], ["In", 0.75, 0.25, 0.2674], ["Ga", 0.5, 0.5, 0.2674], ["In", 0.75, 0.75, 0.2674], ["As", 0.1151, 0.375, 0.2228], ["As", 0.385, 0.125, 0.2228], ["As", 0.1151, 0.875, 0.2228], ["As", 0.385, 0.625, 0.2228], ["As", 0.6151, 0.375, 0.2228], ["As", 0.885, 0.125, 0.2228], ["As", 0.6151, 0.875, 0.2228], ["As", 0.885, 0.625, 0.2228], ["Ga", 0.0, 0.25, 0.1783], ["In", 0.25, 0.0, 0.1783], ["Ga", 0.0, 0.75, 0.1783], ["In", 0.25, 0.5, 0.1783], ["Ga", 0.5, 0.25, 0.1783], ["In", 0.75, 0.0, 0.1783], ["Ga", 0.5, 0.75, 0.1783], ["In", 0.75, 0.5, 0.1783], ["As", 0.1151, 0.125, 0.1337], ["As", 0.385, 0.375, 0.1337], ["As", 0.1151, 0.625, 0.1337], ["As", 0.385, 0.875, 0.1337], ["As", 0.6151, 0.125, 0.1337], ["As", 0.885, 0.375, 0.1337], ["As", 0.6151, 0.625, 0.1337], ["As", 0.885, 0.875, 0.1337], ["Ga", 0.9943, 0.0035, 0.092], ["In", 0.2593, 0.2473, 0.0843], ["Ga", 0.0034, 0.4979, 0.0914], ["In", 0.2447, 0.7601, 0.089], ["Ga", 0.4891, 0.0042, 0.0874], ["In", 0.7401, 0.2587, 0.0878], ["Ga", 0.5102, 0.4929, 0.0895], ["In", 0.7505, 0.7499, 0.0899], ["As", 0.1263, 0.3919, 0.0446], ["As", 0.369, 0.1042, 0.0324], ["As", 0.0985, 0.8822, 0.0466], ["As", 0.3903, 0.6291, 0.05], ["As", 0.6002, 0.3687, 0.0403], ["As", 0.8856, 0.1288, 0.0481], ["As", 0.6205, 0.8885, 0.0472], ["As", 0.8824, 0.6132, 0.048], ["Ga", 0.0005, 0.261, 0.0079], ["In", 0.1681, 0.0304, 0.9935], ["Ga", 0.0068, 0.7281, 0.0076], ["In", 0.2387, 0.5491, 0.0018], ["Ga", 0.4885, 0.1657, 0.9713], ["In", 0.745, 0.022, 0.0012], ["Ga", 0.5271, 0.7373, 0.0121], ["In", 0.7762, 0.4621, 0.0045], ["Sc", 0.296, 0.971, 0.6138], ["O", 0.6449, 0.1405, 0.9692], ["O", 0.1857, 0.3765, 0.6864], ["Sc", 0.1356, 0.7645, 0.8402], ["O", 0.4844, 0.7826, 0.537], ["O", 0.6618, 0.7971, 0.5857], ["O", 0.1115, 0.6299, 0.8876], ["La", 0.6177, 0.4007, 0.5324], ["O", 0.6728, 0.3974, 0.7632], ["Sc", 0.0269, 0.3279, 0.6923], ["O", 0.1254, 0.0926, 0.4709], ["La", 0.9939, 0.0284, 0.8785], ["La", 0.5943, 0.6653, 0.6351], ["O", 0.2589, 0.0658, 0.6617], ["O", 0.4042, 0.4243, 0.7443], ["O", 0.2842, 0.2812, 0.503], ["La", 0.0634, 0.9889, 0.6732], ["O", 0.74, 0.0237, 0.5701], ["O", 0.7367, 0.5048, 0.9453], ["La", 0.7636, 0.524, 0.7226], ["O", 0.7326, 0.2555, 0.4964], ["La", 0.2524, 0.4888, 0.5157], ["La", 0.8799, 0.5144, 0.6173], ["O", 0.2848, 0.1495, 0.7787], ["O", 0.2739, 0.421, 0.8663], ["O", 0.4344, 0.8899, 0.6296], ["La", 0.8255, 0.7857, 0.8187], ["O", 0.2563, 0.6428, 0.5705], ["La", 0.2856, 0.2059, 0.7077], ["Sc", 0.532, 0.3055, 0.7575], ["O", 0.7978, 0.7121, 0.654], ["O", 0.0733, 0.1697, 0.7103], ["O", 0.9625, 0.3377, 0.6377], ["O", 0.0689, 0.6067, 0.6267], ["O", 0.0137, 0.1631, 0.8227], ["O", 0.7582, 0.7063, 0.7503], ["La", 0.989, 0.5109, 0.8491], ["Sc", 0.283, 0.6035, 0.8926], ["La", 0.2016, 0.3289, 0.9262], ["Sc", 0.1376, 0.7451, 0.5992], ["La", 0.7642, 0.7144, 0.9309], ["O", 0.8445, 0.9629, 0.6624], ["O", 0.0234, 0.6855, 0.8032], ["O", 0.205, 0.6979, 0.4922], ["O", 0.2474, 0.1775, 0.8811], ["La", 0.922, 0.3563, 0.5221], ["O", 0.5012, 0.3019, 0.5729], ["La", 0.1717, 0.2671, 0.8217], ["La", 0.9763, 0.687, 0.5093], ["O", 0.66, 0.8151, 0.8838], ["La", 0.7764, 0.0591, 0.504], ["O", 0.8899, 0.3398, 0.9815], ["O", 0.7875, 0.356, 0.5745], ["O", 0.845, 0.1227, 0.7501], ["O", 0.4923, 0.2477, 0.6979], ["O", 0.7647, 0.9128, 0.9541], ["La", 0.6969, 0.0867, 0.7058], ["Sc", 0.6318, 0.6995, 0.5346], ["La", 0.5242, 0.4819, 0.94], ["O", 0.204, 0.9407, 0.7366], ["O", 0.9596, 0.8685, 0.7282], ["O", 0.9467, 0.9439, 0.4875], ["O", 0.2705, 0.7793, 0.9023], ["Sc", 0.4099, 0.5553, 0.707], ["O", 0.5776, 0.006, 0.4978], ["La", 0.6579, 0.4798, 0.8339], ["O", 0.4631, 0.0627, 0.9237], ["La", 0.5415, 0.9577, 0.5693], ["O", 0.4138, 0.9653, 0.8361], ["O", 0.4397, 0.4748, 0.4941], ["O", 0.8739, 0.4032, 0.455], ["La", 0.7882, 0.1795, 0.8134], ["O", 0.8097, 0.6167, 0.8568], ["La", 0.0112, 0.0227, 0.769], ["O", 0.008, 0.8305, 0.878], ["O", 0.4921, 0.3503, 0.8163], ["Sc", 0.5904, 0.777, 0.7518], ["La", 0.2991, 0.9799, 0.895], ["La", 0.4686, 0.2366, 0.8731], ["O", 0.4301, 0.5116, 0.6501], ["O", 0.6901, 0.4921, 0.6594], ["O", 0.9344, 0.1616, 0.537], ["O", 0.3585, 0.882, 0.4743], ["O", 0.2856, 0.6767, 0.8298], ["O", 0.1687, 0.9361, 0.8275], ["La", 0.0756, 0.0098, 0.5399], ["La", 0.8585, 0.1794, 0.607], ["O", 0.5123, 0.6917, 0.7037], ["Sc", 0.8153, 0.8234, 0.7022], ["O", 0.0279, 0.3627, 0.8949], ["O", 0.3611, 0.0835, 0.5736], ["O", 0.6642, 0.8933, 0.7147], ["O", 0.8235, 0.371, 0.8412], ["La", 0.6618, 0.009, 0.9056], ["O", 0.6157, 0.3641, 0.8913], ["O", 0.2282, 0.8814, 0.5638], ["O", 0.2683, 0.6435, 0.7129], ["O", 0.9448, 0.7502, 0.9579], ["O", 0.3015, 0.5092, 0.9455], ["O", 0.9187, 0.5476, 0.5504], ["O", 0.7809, 0.7544, 0.5058], ["O", 0.879, 0.9741, 0.8231], ["O", 0.5814, 0.6745, 0.9681], ["O", 0.1033, 0.187, 0.9742], ["La", 0.5689, 0.337, 0.6419], ["O", 0.249, 0.3743, 0.5764], ["O", 0.625, 0.6036, 0.4752], ["O", 0.4296, 0.2932, 0.9449], ["O", 0.8274, 0.1328, 0.8913], ["O", 0.6262, 0.5664, 0.5711], ["O", 0.7066, 0.2025, 0.6495], ["O", 0.4392, 0.9053, 0.7573], ["O", 0.1432, 0.6845, 0.9837], ["La", 0.491, 0.7611, 0.848], ["Sc", 0.0968, 0.7729, 0.9277], ["La", 0.339, 0.8399, 0.6978], ["La", 0.3573, 0.504, 0.8074], ["La", 0.8231, 0.3218, 0.9126], ["Sc", 0.3481, 0.2448, 0.5574], ["O", 0.61, 0.1095, 0.8462], ["O", 0.0128, 0.0295, 0.6052], ["La", 0.84, 0.8651, 0.6023], ["Sc", 0.2933, 0.9775, 0.7865], ["O", 0.5351, 0.6402, 0.7959], ["O", 0.6334, 0.8658, 0.8032], ["Sc", 0.5475, 0.009, 0.7992], ["O", 0.0669, 0.4963, 0.4863], ["O", 0.1861, 0.8463, 0.6452], ["O", 0.1355, 0.9527, 0.938], ["O", 0.4654, 0.5814, 0.8817], ["O", 0.6006, 0.1442, 0.7663], ["La", 0.2302, 0.4928, 0.6296], ["O", 0.9528, 0.4728, 0.7168], ["La", 0.0952, 0.5915, 0.7446], ["O", 0.005, 0.8011, 0.5648], ["O", 0.1353, 0.4562, 0.7922], ["Sc", 0.3173, 0.7741, 0.5313]]}, "definitions": "The barrier for holes is the channel's valence edge less the insulator's, and that for electrons is the insulator's conduction edge less the channel's. By our own rule, the glass's valence edge passes over one filled level for every 20 anions, which in oxides usually puts it 0.2 to 0.7 eV under the highest, and with nitrogen can put it further. Its conduction edge passes over up to as many empty levels that are spread over fewer than ten atoms.", "run_times": ["r²SCAN and HSE06 on the channel's crystal in our DFT code (8 atoms): 279 s on 16 vCPUs (AMD EPYC).", "melt, quench and vibrations of the glass with PET-MAD, 6 runs (100 atoms): 1,691 to 1,967 s each on 4 vCPUs (AMD EPYC).", "r²SCAN relaxation of the glass in our DFT code, 6 runs (100 atoms): 163 to 811 s each on 16 vCPUs (AMD EPYC, Intel Xeon).", "levels of the glass in our DFT code, once with HSE06 and twice with dielectric-dependent PBE0, 6 runs (100 atoms): 260 to 1,423 s each on 16 vCPUs (AMD EPYC, Intel Xeon).", "melt and quench of the insulator on the channel with PET-MAD, 10 runs (225 atoms): 645 to 1,132 s each on 16 vCPUs (AMD EPYC, Intel Xeon).", "r²SCAN relaxation of the stack in our DFT code, 10 runs (225 atoms): 244 to 1,208 s each on 16 vCPUs (AMD EPYC, Intel Xeon)."]}